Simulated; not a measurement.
{"formula": "NaBrO3", "space_group": "P2_13", "property": "sound speeds, the Debye temperature, and rough estimates of the thermal conductivity", "method": {"name": "Christoffel's equation for sound, starting from the crystal as relaxed in MS2", "program": "VASP 6.6.1", "run_in": "MS2", "by_quantity": ["Debye temperature, longitudinal speed of sound, transverse speed of sound: MS2, from the elastic constants"], "in_general": "The elastic constants, from strained cells in the ground state's own method, give the speeds and the Debye temperature. Cahill's model gives the conductivity of a glass, and Slack's formula a rough one for the crystal, with no scattering calculated and the anharmonicity guessed from Poisson's ratio. In our test on 51 measured crystals, with r²SCAN's elastic constants, Slack's was typically off by a factor of 2.6, either way. The ground state's own program gives the stresses. Our own scripts fit the elastic constants to them, and apply the published formulas."}, "structure": {"cell": {"a": 6.691}, "sites": [["Na", "4a", 0.0767, 0.0767, 0.0767], ["Br", "4a", 0.4048, 0.4048, 0.4048], ["O", "12b", 0.0069, 0.2147, 0.401]], "relaxed_in": "MS2", "starting_structure": "a measured one from the Crystallography Open Database"}, "values": {"longitudinal_sound_speed_of_a_polycrystal_in_km/s": 4.0, "shear_sound_speed_of_a_polycrystal_in_km/s": 2.29, "Debye_mean_of_the_sound_speeds_in_km/s": 2.54, "highest_sound_speed_in_any_direction_in_km/s": 4.11, "lowest_sound_speed_in_any_direction_in_km/s": 2.2, "acoustic_impedance_of_a_polycrystal_in_MRayl": 13.4, "Debye_temperature_from_the_elastic_constants_in_K": 307, "least_lattice_thermal_conductivity_at_300_K_by_Cahill's_model_in_W/(m_K)": 0.73, "lattice_thermal_conductivity_at_300_K_by_Slack's_formula_in_W/(m_K)": 1.3}, "notes_on_the_results": {"notes": ["Sound, from the elastic constants by VASP's MS2: in a polycrystal 4.00 km/s lengthwise and 2.29 in shear, from a bulk modulus of 30.1 GPa, a shear modulus of 17.5 GPa and a density of 3.35 g/cm³. Its acoustic impedance is 13.4 MRayl.", "The three waves' speeds in km/s are 4.11, 2.20 and 2.20 along a. Over all directions they range from 2.20 to 4.11.", "Debye temperature: 307 K, from a mean speed of 2.54 km/s, which is over the single crystal's directions and weights the slowest waves most.", "Cahill's model gives 0.73 W/(m K) at 300 K for the conductivity that its lattice would have as a glass, which is roughly the least that it could have.", "Slack's formula gives 1.3 W/(m K) at 300 K, for 20 atoms in the primitive cell and a Grüneisen parameter of 1.53, which is only guessed from Poisson's ratio, 0.26. No scattering of phonons was calculated."]}, "run_times": {"this_calculation": ["The learned potential PET-OMat, finite-difference Hessian to precondition DFT's relaxation, 3 runs (20 atoms): 12 to 14 s each on 4 vCPUs (AMD EPYC), summing to 40 s.", "VASP, MS2 relaxation in a fixed cell for the elastic constants, 3 runs (20 atoms, 54 k-points): from 6.1 min (7 steps) to 15 min (11 steps) on 16 vCPUs, summing to 35 min.", "Together these used 9.3 vCPU-hours."]}}